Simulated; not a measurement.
{"formula": "CrVO3", "space_group": "P1", "property": "relaxed structure and formation energy", "method": {"name": "r²SCAN+U (U = 1 eV on Cr and 1 eV on V)", "program": "dft", "known_error": "On oxides and halides with a U in our tests, it missed measured formation enthalpies by 0.03 eV per atom and volumes by 1% on average. Its competing phases and elements may have used any of our builds. Put on one zero, their energies agreed within 0.13 meV per atom in nine of ten, but about one magnetic run in fifty ended in another state."}, "notes": ["A learned potential took the relaxation's first steps, and DFT finished it. No distortion of lower symmetry was looked for, except any that an order of spins or orbitals brings, so the crystal may be unstable against one.", "The hull is built from a list of measured and predicted phases of these elements, in the same method. Most of those were relaxed by a learned potential and then loosely by DFT, which in a few left the potential's cell as it was.", "The energies of the metals with a U, and of O₂, F₂ and Cl₂, each have a shift that is fitted to measured formation enthalpies.", "A label such as Cr1 counts that element's sites, in the structure's order.", "The formation energy is relative to Cr's fitted energy, V's fitted energy and O₂'s fitted energy.", "Its gap is called direct or indirect in the zone of the magnetic cell, which is twice as large as the crystal's primitive cell and folds its bands.", "In our tests on oxides, the gap in r²SCAN with a U missed measured ones by 0.5 eV on average, and was about as often too wide as too narrow.", "r²SCAN+U can choose the wrong magnetic order, or give one to a crystal that really has none."], "caution": "Some of these results are doubtful; see the notes after them.", "structure": {"cell": {"a": 4.998, "b": 5.43, "c": 8.666, "alpha": 105.92, "beta": 89.84, "gamma": 117.39}, "sites": [["Cr", "1a", 0, 0, 0], ["Cr", "1a", 0.2072, 0.4166, 0.4], ["Cr", "1a", 0.5018, 1.0027, 0.4942], ["Cr", "1a", 0.7502, 0.5003, 0.2478], ["V", "1a", 0.251, 0.5072, 0.747], ["V", "1a", 0.4518, 0.9057, 0.1492], ["V", "1a", 0.7024, 0.403, 0.8987], ["V", "1a", 0.9526, 0.9077, 0.6488], ["O", "1a", 0.002, 0.7077, 0.1034], ["O", "1a", 0.0107, 0.708, 0.7989], ["O", "1a", 0.0498, 0.7064, 0.4478], ["O", "1a", 0.4086, 0.208, 0.6962], ["O", "1a", 0.448, 0.2085, 0.0476], ["O", "1a", 0.4516, 0.2104, 0.3517], ["O", "1a", 0.5103, 0.7146, 0.6011], ["O", "1a", 0.506, 0.7042, 0.2962], ["O", "1a", 0.5509, 0.712, 0.9487], ["O", "1a", 0.911, 0.2105, 0.2003], ["O", "1a", 0.9537, 0.2051, 0.8544], ["O", "1a", 0.9485, 0.2087, 0.543]], "relaxed_in": "r²SCAN+U (U = 1 eV on Cr and 1 eV on V)", "before_relaxation": {"source": "a calculated one from the Materials Project", "space_group": "P1", "cell": {"a": 4.992, "b": 5.397, "c": 8.725, "alpha": 105.29, "beta": 90.22, "gamma": 117.5}, "sites": [["Cr", "1a", 0, 0, 0], ["Cr", "1a", 0.203, 0.405, 0.3985], ["Cr", "1a", 0.5006, 0.9981, 0.4947], ["Cr", "1a", 0.751, 0.4983, 0.2463], ["V", "1a", 0.2489, 0.4974, 0.7509], ["V", "1a", 0.4509, 0.9007, 0.1498], ["V", "1a", 0.6981, 0.3981, 0.8941], ["V", "1a", 0.9471, 0.8991, 0.6461], ["O", "1a", 0.0035, 0.7007, 0.1002], ["O", "1a", 0.0064, 0.7052, 0.7965], ["O", "1a", 0.0488, 0.6991, 0.4437], ["O", "1a", 0.4026, 0.1941, 0.6926], ["O", "1a", 0.4483, 0.2071, 0.045], ["O", "1a", 0.4509, 0.2025, 0.3495], ["O", "1a", 0.5013, 0.6979, 0.5979], ["O", "1a", 0.5061, 0.7005, 0.2966], ["O", "1a", 0.5472, 0.7046, 0.9486], ["O", "1a", 0.9068, 0.2019, 0.1979], ["O", "1a", 0.9397, 0.1944, 0.853], ["O", "1a", 0.9495, 0.205, 0.5457]]}}, "values": {"formation_energy_eV_per_atom": -2.436, "energy_above_hull_meV_per_atom": 9, "band_gap_eV": 0.74, "gap_is_direct": true, "least_direct_gap_eV": 0.74, "density_g_per_cm3": 5.05, "volume_Å3_per_atom": 9.94, "magnetic_order": "antiferromagnetic", "kind_of_order_is_decided_in_this_method": false, "net_moment_μB_per_formula_unit": 0.0, "dimensions_of_bonding": 3, "is_polar": true, "nearest_neighbours_Å": {"V–O": 1.94, "Cr–O": 1.97}, "neighbours": {"Cr1, Cr2, Cr3 and Cr4": "6 O at 1.97 to 2.04 Å [CrO₆ octahedron, angles 81 to 100°]", "V1, V2, V3 and V4": "6 O at 1.94 to 2.09 Å [VO₆ octahedron, angles 79 to 102°]", "O1, O5 and O12": "2 Cr at 1.97 to 2.03 Å and 2 V at 1.97 to 2.09 Å", "O2 and O9": "3 V at 1.94 to 2.08 Å and 1 Cr at 2.02 to 2.03 Å", "O3, O6, O8 and O10": "1 V at 1.98 to 2.08 Å and 3 Cr at 1.97 to 2.04 Å", "O4 and O11": "3 V at 1.97 to 2.09 Å and 1 Cr at 1.97 to 1.98 Å", "O7": "2 V at 1.95 and 1.99 Å and 2 Cr at 2.04 Å"}, "shortest_distances_of_other_pairs_Å": {"Cr–Cr": 2.69, "Cr–V": 2.73, "V–V": 2.75}, "lowest_mixture_of_other_formulas": [{"formula": "Cr2O3", "space_group": "R-3c", "share_of_atoms": 0.5, "formation_energy_eV_per_atom": -2.375, "structure_is_from": "the Materials Project"}, {"formula": "V2O3", "space_group": "C2/c", "share_of_atoms": 0.5, "formation_energy_eV_per_atom": -2.517, "structure_is_from": "the Materials Project"}], "energy_above_that_mixture_meV_per_atom": 9}, "notes_on_the_results": {"notes": ["Through its 6 O, each Cr shares faces with 0 to 1 Cr and 0 to 1 V, edges with 0 to 2 Cr and 1 to 3 V, and corners with 3 to 6 Cr (Cr–O–Cr 121 to 135°) and 3 to 6 V. Through its 6 O, each V shares faces with 0 to 1 Cr and 0 to 1 V, edges with 1 to 3 Cr and 0 to 2 V, and corners with 3 to 6 Cr and 3 to 6 V (V–O–V 120 to 132°).", "Another structure of this formula, one from the Materials Project in space group C2, lies 2 meV per atom below the crystal, which counts as a tie, and has nearly the same volume.", "The magnetic order is undecided, since the lowest states are too close to rank with confidence.", "The gap depends on the order: in r²SCAN+U and on the same k-points, another state, with a net moment of 0.5 μB per formula unit, has a gap that is 0.16 eV wider.", "Occupations of the d shells' natural orbitals, out of 1 for each spin, with U = 1 eV on Cr and 1 eV on V: Cr1, majority 0.98 × 2, 0.97, 0.30 × 2 and minority 0.25 × 2, 0.11, 0.09 × 2; Cr2, majority 0.98 × 2, 0.97, 0.31, 0.30 and minority 0.25, 0.24, 0.11, 0.09 × 2; Cr3, majority 0.98 × 2, 0.97, 0.33, 0.31 and minority 0.24, 0.23, 0.10, 0.09, 0.08; Cr4, majority 0.98 × 2, 0.97, 0.32, 0.31 and minority 0.24, 0.23, 0.10, 0.09 × 2. Other sites are left out.", "The electrons with a U may settle in several states, and this is the lowest that a search found in this cell."]}, "run_times": {"relaxation_and_ground_state": ["The learned potential PET-OMat, first guess at the structure, which DFT may not use (20 atoms): 8 s on 4 vCPUs (AMD EPYC).", "r²SCAN+U single point, 65 runs (spin-polarised): from 13 s (40 atoms, 16 k-points, light settings) to 3.9 min (20 atoms, 256 k-points) on 16 vCPUs, summing to 51 min.", "r²SCAN+U single point (20 atoms, 75 k-points, light settings): 61 s on 4 vCPUs (Intel Xeon).", "r²SCAN+U search for the lowest filling of the orbitals (20 atoms, 18 k-points, spin-polarised, light settings): 7.6 min on 4 vCPUs (Intel Xeon).", "r²SCAN+U search for the lowest filling of the orbitals (40 atoms, 9 k-points, spin-polarised, light settings): 14 s on 16 vCPUs (AMD EPYC).", "r²SCAN+U relaxation, 10 runs (spin-polarised): from 35 s (20 atoms, 60 k-points, 7 steps) to 5.3 min (40 atoms, 60 k-points, 10 steps) on 16 vCPUs, summing to 20 min.", "r²SCAN+U single point with band energies, 2 runs (40 atoms, 128 k-points, spin-polarised): 55 s (bands at 15 k-points) and 2.0 min (bands at 164 k-points) on 16 vCPUs (AMD EPYC).", "Together these used 20 vCPU-hours."]}}